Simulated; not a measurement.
{"formula": "KHSO5·H2O", "space_group": "C2/c", "property": "spin–orbit splittings at the band edges", "method": {"name": "r²SCAN with spin–orbit coupling", "program": "dft", "known_error": "In our tests on 11 semiconductors with no atom heavier than tellurium, r²SCAN's split-off energies were typically 5% under the measured ones (in Carrier and Wei, arXiv:cond-mat/0403409), while its gaps are usually too narrow, and its spin splittings have had only one test against measurement (Sakano et al., arXiv:1205.3005)."}, "notes": ["The bands, and so the gap, were made self-consistent with spin–orbit coupling, with no atom moved.", "The crystal has an inversion, which with time reversal keeps every level twofold, so no band's spins are split.", "Coordinates of k are in the reciprocal axes of the conventional cell.", "The remaining notes are on the crystal's structure and ground state.", "The gap in r²SCAN+rVV10 is typically 20 to 30% too narrow, by our tests."], "values": {"r²SCAN_gap_without_the_coupling_eV": 5.49, "r²SCAN_gap_with_the_coupling_eV": 5.49, "valence_top_at": "near k = (0.99, 0.4, 0)", "conduction_bottom_at": "zone-boundary point k = (1, 0, 0)", "valence_spin_splitting_meV": 0, "valence_spin_splitting_coefficient_α_eV_Å": 0, "conduction_spin_splitting_meV": 0, "conduction_spin_splitting_coefficient_α_eV_Å": 0}, "structure": {"cell": {"a": 18.001, "b": 7.646, "c": 7.313, "beta": 90.66}, "sites": [["K", "8f", 0.1802, 0.1194, 0.3776], ["H", "8f", 0.0382, 0.1806, 0.0525], ["H", "8f", 0.047, 0.3782, 0.3762], ["H", "8f", 0.0488, 0.3126, 0.5741], ["S", "8f", 0.1516, 0.3595, 0.8568], ["O", "8f", 0.0409, 0.2718, 0.4486], ["O", "8f", 0.0787, 0.4119, 0.7873], ["O", "8f", 0.0888, 0.1235, 0.0424], ["O", "8f", 0.1369, 0.275, 0.0597], ["O", "8f", 0.1856, 0.2237, 0.7477], ["O", "8f", 0.2002, 0.4983, 0.41]], "relaxed_in": "r²SCAN+rVV10", "starting_structure": "a calculated one from the Materials Project"}, "ground_state": {"method": "r²SCAN+rVV10", "program": "dft", "energy_above_hull_meV_per_atom": 96, "magnetic_order": "none"}, "notes_on_the_results": {"notes": ["Without the coupling, neither edge is a threefold level that lies clear of the other bands, so no split-off energy is given."]}, "run_times": {"this_property": ["r²SCAN single point, 2 runs (44 atoms): 8 s (24 k-points) and 15 s (72 k-points) on 16 vCPUs (AMD EPYC).", "r²SCAN single point with band energies, 2 runs (44 atoms, 24 k-points): 11 s (bands at 24 k-points) and 20 s (bands at 64 k-points) on 16 vCPUs (AMD EPYC).", "r²SCAN+SOC single point with band energies (44 atoms, 24 k-points, with a search for the band edges over many further k-points): 32 s on 16 vCPUs (AMD EPYC).", "Together these used 23 vCPU-minutes."]}}